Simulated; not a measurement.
{"property": "core-level binding energies and their shifts (XPS)", "surface": "4H-SiC(0001), with one H on each top Si atom", "species": "O (oxygen atom), after a reaction on the surface. It has become OH (with H from the slab, bonded to the surface's Si). Within the slab 1 Si–H bond opened.", "structure_from": "r²SCAN+rVV10 in our DFT code relaxed it, after a search with a learned potential. That search was for the whole adsorbate and met this product on the way, so other products may lie lower, and the barrier to it wasn't calculated. In that functional it lies at -6.29 eV from the clean slab and the free adsorbate.", "series": ["Core levels of the products of the adsorption of single atoms on 4H-SiC(0001), with one H on each top Si atom, changing the element", "Core levels of the products of the adsorption of OHx on 4H-SiC(0001), with one H on each top Si atom, changing the number of H", "Core levels of the products of the adsorption of O on the H-ended close-packed faces of group IV, changing the crystal"], "slab": "The slab was cut from the bulk crystal, with 4 bilayers and an H-capped back. The lowest bilayer and its H are held. Here its cell has 48 C, 48 Si, 24 H and O in all, on 0.98 nm², which makes 1.02 of the added species per nm². It ends on a hexagonally stacked bilayer, which is one of this polytype's two sorts of terrace.", "definition": "A binding energy is the energy that takes one electron out of that atom's core shell, with the other electrons relaxed and the nuclei held, as in the main line of an X-ray photoelectron spectrum (XPS). It counts from the clean face's vacuum level, with the substrate's own lines held where they are on the clean face, as spectra are aligned in practice. A measured spectrum counts from the sample's Fermi level, and so lies several eV lower, so it's the distances between the lines here, the substrate's included, that compare with one. A shift is this line less the other, so that a positive one is a higher binding energy. Its initial-state part is the change in the depth of the shell's Kohn–Sham level without a hole, and its final-state part is the rest, which is negative where the hole is better screened. Satellites, multiplets and vibrations are left out.", "method": "Plane-wave PAW DFT in VASP 6.6.1, in r²SCAN, HSE06 and PBEsol, all on that one structure, with a cutoff of 450 eV, real-space projectors, Gaussian smearing of 0.05 eV, the Γ point, and the Coulomb kernel cut off across the vacuum. The PAW files are C, Si_GW, H and O. Each energy is the difference of two self-consistent total energies, with and without the hole (ΔSCF). The hole is spherical and has no spin, and the rest of the core is frozen. The runs have no spin. The electron leaves the slab. Our own classical correction turns the thin slab, with a hole in every cell, into a thick solid with one hole. It treats the hole as a charge in a layered dielectric (after Komsa and Pasquarello, Phys. Rev. Lett. 110, 095505, 2013), whose permittivity is the slab's own answer to a field in r²SCAN. With a hole the bands' fillings are held, with few or no empty bands, so VASP's warnings of too few bands and of their order are expected. The energy is minimised until a step gains under 3 meV, or for at most 16 steps (twice, if those still gain over 30), in PBEsol from the ground state's orbitals, and then in each other functional from the last one's. That aims at the state which grows out of the ground state, though where the hole pulls an empty level down, electrons can drift into it. Charges are Bader's, from critic2, and count the hole's own. They're only a rough guide to a shift, since a hole makes its atom's basin swell, and the border between two atoms of one element moves easily. So a species' gain of Bader electrons overstates what the hole draws from the slab, most of all where its atom is bonded to the surface. A bond here is a distance within about 0.4 Å of the sum of two covalent radii.", "scale": "The calculation gives only differences, so each functional is made to match one measured line of each element, which no shift depends on: O 1s at 539.9 eV in H2O gas (as given by Ozaki et al., 2016); Si 2p3/2 at 107.1 eV in SiH4 gas (our estimate from the 107.3 eV that Ozaki et al., 2016 give for Si 2p, which we take for the doublet's centre); C 1s at 290.84 eV in CH4 gas (as given by Wang and Chong, 2025).", "known_errors": "Our lab check was on bare and ended faces of Si, Ge, diamond and SiC, small organic molecules on Si and Ge, and bare III–V faces. r²SCAN missed 31 measured shifts between two lines of one element in one sample by 0.12 eV on average, or 25% of their mean size (HSE06 by 0.12 eV and PBEsol by 0.14 eV), and by 0.6 at most, and had the right sign in 24 of the 25 of 0.2 eV or more. It missed 6 distances between lines of unlike elements by 0.17 eV on average, or 0.06% (HSE06 by 0.16 eV and PBEsol by 0.24 eV), and by 0.3 at most. In a change of those from one species or surface to another it missed by 0.23 eV, or 25% of the changes' mean size. That met our own marks. On the molecules by which we chose the PAW files, r²SCAN's shifts differed on average from those of all-electron PySCF, whose whole core relaxes, by 0.03 eV for O (2%; 8 molecules; 0.05 eV in the final-state part alone), 0.18 eV for Si (7%; 6 molecules; 0.11 eV in the final-state part alone) and 0.05 eV for C (1%; 10 molecules; 0.03 eV in the final-state part alone). In tests on a few insulators and semiconductors, a line moved by 0.03 eV on average and 0.16 at most with the holes twice as far apart, at the same coverage (21 holes, in PBEsol); by 0.03 eV on average and 0.10 at most with a thicker slab (9 holes, in PBEsol); by 0.01 eV on average and 0.08 at most with a finer k-mesh (15 holes, in PBEsol); by 0.03 eV on average and 0.13 at most with a cutoff of 600 eV and exact projectors (9 holes, in r²SCAN). Between our thin slabs of one compound, the distance of the substrate's own lines from each other varies by up to about 0.4 eV (0.7 in SrTiO₃). No shift of a surface species from a free molecule was checked against measurements, and such a one also has the error of the face's vacuum level. The lines are for this coverage, and include the field of the species in the other cells. In three PBEsol tests outside metals, a quarter of the coverage moved a line by 0.14 to 0.37 eV, or 14 to 27% of the species' change to the vacuum level. A line also depends on its structure: bonds 0.02 Å shorter moved one molecule's Hf 4f by 0.22 eV.", "substrate": {"about": "Its own lines are of a hole on one atom near the clean slab's middle, which is only 4 Å under its outermost atoms, moved by their initial-state shifts to the mean of that element's atoms there.", "binding_energy_eV": {"Si 2p3/2": {"r²SCAN": 105.63, "HSE06": 105.64, "PBEsol": 105.58}, "C 1s": {"r²SCAN": 287.96, "HSE06": 288.04, "PBEsol": 288.17}}, "electronic_permittivity_in_the_slab's_middle_in_r²SCAN": 6.7, "change_of_the_vacuum_level_from_the_clean_face's_in_r²SCAN_eV": -0.11}, "lines": [{"line": "O 1s", "atom": "O1", "which_is": "O in OH, bonded to H, and to Si of the surface", "atoms_like_it_with_itself": 1, "bond_lengths_ang": {"H": [0.96], "surface Si": [1.64]}, "height_over_the_clean_face's_outermost_heavy_atom_ang": 1.6, "binding_energy_eV": {"r²SCAN": 537.35, "HSE06": 537.26, "PBEsol": 537.29}, "shifts": [{"from": "free H2O's O bonded to 2 H", "eV": {"r²SCAN": -2.55, "HSE06": -2.64, "PBEsol": -2.61}, "initial-state_part_in_r²SCAN_eV": 0.49, "final-state_part_in_r²SCAN_eV": -3.04}], "in_r²SCAN": {"bader_charge_without_and_with_the_hole_e": [-1.45, -0.85], "species'_gain_of_bader_electrons_with_the_hole": 0.21, "correction_for_the_hole's_images_already_included_eV": 3.17}}, {"line": "Si 2p3/2", "atom": "Si2", "which_is": "surface Si bonded to 3 C, and to O of the species", "atoms_like_it_with_itself": 1, "bond_lengths_ang": {"C": [1.87, 1.88, 1.88], "species O": [1.64]}, "height_over_the_clean_face's_outermost_heavy_atom_ang": 0.0, "binding_energy_eV": {"r²SCAN": 106.03, "HSE06": 106.03, "PBEsol": 105.94}, "shifts": [{"from": "the substrate's own line", "eV": {"r²SCAN": 0.4, "HSE06": 0.39, "PBEsol": 0.35}, "initial-state_part_in_r²SCAN_eV": 0.01, "final-state_part_in_r²SCAN_eV": 0.39}], "in_r²SCAN": {"bader_charge_without_and_with_the_hole_e": [2.89, 2.13], "correction_for_the_hole's_images_already_included_eV": 2.95}}], "agreement_of_the_functionals": {"shifts_whose_sign_they_agree_on": 2, "shifts_whose_sign_they_disagree_on": 0, "their_mean_span": "0.07 eV, or 4% of the shifts' mean size"}, "clean_face's_top_atoms'_binding_energies_in_r²SCAN_eV": ["Si bonded to H and 3 C, 0.0 Å deep: 105.52"], "structure": {"about": "In Å, with z along the outward normal. The atoms with lines are numbered, and the rest of the species and the slab's nearest atoms follow.", "cell_ang": [[10.652, 0.0, 0.0], [-5.326, 9.225, 0.0], [0.0, 0.0, 22.0]], "atoms": ["O1 0.00 0.00 0.00", "Si2 -0.12 0.00 -1.64", "H -0.80 0.02 0.53", "C 1.65 0.00 -2.25", "C -1.01 -1.54 -2.25", "C -1.01 1.53 -2.26", "H -2.79 1.52 -0.16", "H -2.79 -1.53 -0.15", "H 2.57 -1.55 -0.14", "H 2.57 1.55 -0.14", "Si 1.65 0.00 -4.14", "Si -1.01 -1.54 -4.15", "Si -1.01 1.53 -4.15", "Si -0.13 3.07 -1.64", "Si 2.54 -1.54 -1.63", "Si 2.54 1.53 -1.63", "Si -2.79 -1.54 -1.65", "Si -2.79 1.53 -1.65", "Si -0.13 -3.08 -1.64", "H -0.13 3.09 -0.15", "H -0.13 -3.10 -0.15", "C -0.12 0.00 -4.78"]}, "run_times": ["the ground state of a slab in VASP, in PBEsol and then r²SCAN and then HSE06, with its answer to a field (121 atoms): 561 s on 16 vCPUs (AMD EPYC).", "a core hole of a slab in VASP, in PBEsol and then r²SCAN and then HSE06, 2 runs (121 atoms): 399 to 518 s each on 16 vCPUs (AMD EPYC)."]}